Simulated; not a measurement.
{"formula": "ThC2", "space_group": "C2/c", "property": "relaxed structure and ground state", "method": {"name": "vdW-DF2", "program": "VASP 6.6.1", "in_general": "The crystal is relaxed with density functional theory in VASP, a plane-wave PAW code, using vdW-DF2, a nonlocal van der Waals functional, with spin. DFT starts from a learned potential's guess (PET-MAD or PET-OMat) where that lies near the starting structure, and from the starting structure too where the guess goes far. A few collinear magnetic orders are tried wherever a moment survives, and the relaxation keeps the starting symmetry unless such an order lowers it. All this is at 0 K, for perfectly ordered crystals, without zero-point energy, spin–orbit coupling or a Hubbard U. VASP gives the energies, forces and stresses, and our own optimiser moves the atoms and the cell, with the stress corrected for the finite cutoff."}, "notes": ["Thorium has no stable isotope, so this crystal is radioactive."], "values": {"volume_Å3_per_atom": 16.88, "density_g_per_cm3": 8.4, "formation_energy_eV_per_atom": -0.415, "band_gap_eV": 0.0, "magnetic_order": "none"}, "structure": {"cell": {"a": 6.917, "b": 4.333, "c": 6.942, "beta": 103.17}, "sites": [["Th", "4e", 0, 0.2212, 0.25], ["C", "8f", 0.2004, 0.3632, 0.9468]], "relaxed_in": "vdW-DF2", "starting_structure": "a calculated one from the Materials Project", "before_relaxation": {"space_group": "C2/c", "cell": {"a": 6.728, "b": 4.269, "c": 6.728, "beta": 103.74}, "sites": [["Th", "4e", 0, 0.2111, 0.25], ["C", "8f", 0.1994, 0.3677, 0.9469]]}}, "notes_on_the_results": {"notes": ["Relaxed ThC₂: space group C2/c, 6 atoms in the primitive cell, 16.88 Å³ per atom, 8.40 g/cm³", "Neighbours: Th has 10 C at 2.48 to 3.06 Å and 6 Th (2 at 3.96 and 4 at 4.08 Å). C has 1 C at 1.32 Å and 5 Th at 2.48 to 3.06 Å.", "Formation energy: −0.415 eV per atom, from fcc Th (space group Fm-3m) and graphite (space group P6_3/mmc).", "Magnetism: no moments. No lower state came from starting with parallel spins.", "Band gap (vdW-DF2): none, so it is a metal. The density of states at the Fermi level, averaged over about 0.1 eV, is 0.40 per eV per atom."]}, "run_times": {"this_calculation": ["VASP, vdW-DF2 single point, 4 runs (6 atoms): from 32 s (63 k-points, spin-polarised, light settings) to 72 s (486 k-points) on 16 vCPUs (AMD EPYC), summing to 3.6 min.", "The learned potential PET-OMat, finite-difference Hessian to precondition DFT's relaxation, 2 runs (6 atoms): 8 to 9 s each on 4 vCPUs (Intel Xeon).", "VASP, vdW-DF2 relaxation, 2 runs (6 atoms): 3.7 min (240 k-points, 6 steps) and 4.6 min (486 k-points, 4 steps) on 16 vCPUs (AMD EPYC).", "VASP, vdW-DF2 single point with band energies (6 atoms, 486 k-points, bands at 320 k-points): 2.5 min on 16 vCPUs (AMD EPYC).", "Together these used 3.8 vCPU-hours."]}}